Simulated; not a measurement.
{"subject": "Diffusion of Mg along the Σ3 (110) twist boundary of Mo (bcc)", "series": ["Solutes and the host's own atoms diffusing along the Σ3 (110) twist boundary of Mo (bcc), in which the moving element changes", "Diffusion of Mg along grain boundaries of Mo (bcc), in which the boundary changes", "Diffusion of Mg along the Σ3 (110) twist boundary of metals, in which the host changes"], "method": "Plane-wave PAW r²SCAN, at a cutoff of 450 eV, with no spin–orbit coupling, zero-point energy, tunnelling or entropy. The periodic cell has 156 sites and one defect, 9.5 Å from its images. Its size is fixed, as are the atoms at its second boundary, 15.6 Å away on one side and 13.5 Å on the other side. The perfect crystal's cell has 128 sites, and meshes that are about as dense. A learned potential proposed the defect's forms and the hops between them, some of several atoms at once, within about 4.5 Å of the boundary. An optimiser of ours then relaxed on r²SCAN's forces the forms that might be lowest, and the forms and saddles of the lowest routes, aiming at 0.03 eV/Å, on 4 k-points and with a Gaussian smearing of 0.25 eV. Those runs had no spin. It passed by those of the host's hops that the potential, corrected by the case's DFT results, put about 0.3 eV or more under their route's top. Hops in which atoms pass from site to site in a ring round the cell were left out. Each relaxed hop was traced from end to end, in steps that move no atom by more than about 1 Å, so a short one may have no points but its ends and its top. No frequencies were calculated. Each energy is a single point on 23 k-points, with a search for lower electronic states, extrapolated from a smearing of 0.15 eV. There the program solves a few k-points and interpolates to the rest, and the search's trials take a coarser mesh. The other methods are such single points on r²SCAN's deciding structures, on 23 k-points, scaled to their own volume of Mo: PBEsol (300 eV, lengths × 0.9932) and RPBE (300 eV, lengths × 1.008). Lengths, charges and moments are r²SCAN's. A route is a chain of hops that carries Mg on without end, at least partly along the named direction, and its migration barrier is its highest point over that defect's lowest form. A guest and its vacancy or extra atom travel together, within about half the cell's width, so routes on which they part are left out. Each activation energy counts from the lowest state in its own cell, so where the boundary binds the mover it can have a higher one than the crystal and still carry more. An activation energy adds the cost of forming that defect from the lowest state of Mg in the same cell, with the host's atoms taken from or given to the perfect crystal.", "known_errors": "In random cases without a gap, a second search, twice as hard and on another potential, changed the easiest direction's value by 0.03 eV on average (2% of the mean value), and by over 0.1 eV in 4 of 32, and the other direction's by 0.02 eV on average (1% of the mean value), and by over 0.1 eV in 3 of 32. In tests, mostly of metals' grain boundaries, a new search in a cell of about twice the area changed the easiest direction's value by 0.15 eV on average (8% of the mean value), and by over 0.1 eV in 7 of 12, and the other direction's by 0.13 eV on average (6% of the mean value), and by over 0.1 eV in 3 of 11. One ordered boundary or interface at 0 K isn't a real one, which is more disordered and has many routes.", "lab_check": "This sort missed its lab check, of activation energies in metals. Differences between guests in one metal were off by 0.41 eV, or 148% of their measured size. Differences between metals' self-diffusion were off by 0.50 eV, or 54% of their measured size. Most guests' measurements are of the triple product, which includes segregation, and were compared with the route's top over the guest in the perfect crystal. The median of three of our higher-energy boundaries stood for a polycrystal. Each was taken in its easiest direction, though a real polycrystal needs the harder ones too.", "clean_boundary": {"method": "r²SCAN", "crystal": "bcc", "sigma": 3, "disorientation_deg": 60.0, "energy_J_m2": 0.673, "excess_volume_A": 0.07, "work_of_separation_J_m2": 5.39, "roomiest_hole_radius_A": 1.93, "roomiest_hole_radius_in_the_bulk_A": 1.76, "repeat_in_coincidence_cells": 1, "found_by": "A search of 2,604 trials on interatomic potentials, ranked by the learned PET-MAD, varied the grains' slide, the boundary's number of atoms and its repeat, at the crystal's composition. r²SCAN relaxed the lowest candidates, and this is the lowest of those that ended soundly, or the simplest that ties with it."}, "doubts": ["Some of these results are doubtful; see the notes after them."], "in_the_perfect_crystal": [{"defect": "Mg on a site", "searched": {"PET-MAD": {"starts": 5, "forms": 1}, "r²SCAN": {"forms": 1}}, "forms": [{"form": "A", "Mg": {"neighbours_A": {"Mo": [2.78, 2.78, 2.78, 2.78, 2.78, 2.78, 2.78, 2.78, 3.12, 3.12, 3.12, 3.12, 3.12, 3.12]}, "next_atom_beyond_those_A": 4.46, "Voronoi_volume_A3": 16.1, "from_the_nearest_Mo_site_A": 0.0, "Bader_charge_e": 1.56}, "over_the_lowest_form_eV": {"r²SCAN": 0.0}}], "lowest_form_over_the_lowest_state_of_Mg_here_eV": {"r²SCAN": 0.0, "PBEsol": 0.0, "RPBE": 0.0}}, {"defect": "Mg in place of Mo, with one Mo vacancy", "searched": {"PET-MAD": {"starts": 25, "forms": 6, "paths": 12}, "r²SCAN": {"forms": 2, "paths": 2}}, "forms": [{"form": "A", "Mg": {"neighbours_A": {"Mo": [2.75, 2.75, 2.75, 2.82, 2.82, 2.82, 2.93, 3.03, 3.03, 3.03, 3.22, 3.22, 3.22]}, "next_atom_beyond_those_A": 4.27, "Voronoi_volume_A3": 18.2, "from_the_nearest_Mo_site_A": 0.19, "Bader_charge_e": 1.55}, "emptiest_Mo_site_before_it_was_emptied": {"neighbours_A": {"Mo": [2.73, 2.73, 2.73, 2.73, 2.73, 2.73, 2.73, 2.73, 3.15, 3.15, 3.15, 3.15, 3.15, 3.15]}, "next_atom_beyond_those_A": 4.46, "Voronoi_volume_A3": 15.6}, "nearest_atom_to_that_site_now_A": 2.54, "Mg_to_that_A": 2.54, "over_the_lowest_form_eV": {"r²SCAN": 0.0}}, {"form": "B", "Mg": {"neighbours_A": {"Mo": [2.78, 2.78, 2.78, 2.78, 2.78, 2.78, 2.78, 2.78, 3.11, 3.11, 3.11, 3.12, 3.13, 3.13]}, "next_atom_beyond_those_A": 4.45, "Voronoi_volume_A3": 16.2, "from_the_nearest_Mo_site_A": 0.01, "Bader_charge_e": 1.56}, "emptiest_Mo_site_before_it_was_emptied": {"neighbours_A": {"Mo": [2.73, 2.73, 2.73, 2.73, 2.73, 2.73, 2.73, 2.73, 3.15, 3.15, 3.15, 3.15, 3.15, 3.15]}, "next_atom_beyond_those_A": 4.46, "Voronoi_volume_A3": 15.6}, "nearest_atom_to_that_site_now_A": 2.68, "Mg_to_that_A": 4.45, "over_the_lowest_form_eV": {"r²SCAN": 0.2}}], "lowest_form_over_the_lowest_state_of_Mg_here_eV": {"r²SCAN": 2.92, "PBEsol": 2.84, "RPBE": 2.62}, "main_hops": [{"hop": 1, "between_forms": ["A", "A"], "atoms_that_move_A": [["Mg", 2.35]], "Mg_at_the_top": {"neighbours_A": {"Mo": [2.71, 2.71, 2.71, 2.71, 2.71, 2.71]}, "next_atom_beyond_those_A": 3.38, "Voronoi_volume_A3": 19.9, "Bader_charge_e": 1.54}, "top_over_its_two_ends_eV": {"r²SCAN": [0.64, 0.64]}, "top_over_the_lowest_form_eV": {"r²SCAN": 0.64}}, {"hop": 2, "between_forms": ["A", "B"], "atoms_that_move_A": [["Mo", 2.66]], "Mo_at_the_top": {"neighbours_A": {"Mo": [2.65, 2.66, 2.66, 2.69, 2.69, 2.7]}, "next_atom_beyond_those_A": 3.14, "Voronoi_volume_A3": 19.2, "Bader_charge_e": 0.04}, "top_over_its_two_ends_eV": {"r²SCAN": [1.4, 1.2]}, "top_over_the_lowest_form_eV": {"r²SCAN": 1.4}}], "lowest_route_in_any_direction": {"hops_in_a_repeat": 7, "repeat_A": 2.74, "highest_hop": 2, "migration_barrier_eV": {"r²SCAN": 1.4, "PBEsol": 1.31, "RPBE": 1.24}}}, {"defect": "Mg as an interstitial, or on a site beside an interstitial Mo atom", "not_calculated": "The learned potential put this defect's forms, and any routes that it found, over 1 eV above another's."}], "at_the_boundary": [{"defect": "Mg on a site", "searched": {"PET-MAD": {"starts": 28, "forms": 12}, "r²SCAN": {"forms": 6}}, "forms": [{"form": "A", "Mg": {"height_A": 1.16, "neighbours_A": {"Mo": [2.72, 2.73, 2.74, 2.76, 2.78, 2.79, 2.83, 2.87, 3.06, 3.08, 3.1, 3.14, 3.15]}, "next_atom_beyond_those_A": 3.7, "Voronoi_volume_A3": 16.3, "from_the_nearest_Mo_site_A": 0.08, "Bader_charge_e": 1.55}, "over_the_lowest_form_eV": {"r²SCAN": 0.0}}, {"form": "B", "Mg": {"height_A": 1.19, "neighbours_A": {"Mo": [2.71, 2.74, 2.75, 2.76, 2.78, 2.79, 2.84, 2.87, 3.06, 3.08, 3.1, 3.13, 3.14]}, "next_atom_beyond_those_A": 3.71, "Voronoi_volume_A3": 16.3, "from_the_nearest_Mo_site_A": 0.08, "Bader_charge_e": 1.55}, "over_the_lowest_form_eV": {"r²SCAN": 0.01}}, {"form": "C", "Mg": {"height_A": 1.2, "neighbours_A": {"Mo": [2.72, 2.74, 2.74, 2.76, 2.77, 2.79, 2.82, 2.84, 3.06, 3.12, 3.13, 3.13, 3.14]}, "next_atom_beyond_those_A": 3.81, "Voronoi_volume_A3": 16.3, "from_the_nearest_Mo_site_A": 0.07, "Bader_charge_e": 1.55}, "over_the_lowest_form_eV": {"r²SCAN": 0.06}}], "lowest_form_over_the_lowest_state_of_Mg_here_eV": {"r²SCAN": 0.0, "PBEsol": 0.0, "RPBE": 0.0}}, {"defect": "Mg in place of Mo, with one Mo vacancy", "searched": {"PET-MAD": {"starts": 292, "forms": 306, "paths": 1490}, "r²SCAN": {"forms": 46, "paths": 39, "further_tops_looked_at": 29}}, "forms": [{"form": "A", "Mg": {"height_A": 1.14, "neighbours_A": {"Mo": [2.73, 2.74, 2.79, 2.81, 2.82, 2.84, 2.93, 2.95, 3.02, 3.06, 3.24, 3.3]}, "next_atom_beyond_those_A": 3.71, "Voronoi_volume_A3": 18.4, "from_the_nearest_Mo_site_A": 0.3, "Bader_charge_e": 1.54}, "emptiest_Mo_site_before_it_was_emptied": {"height_A": 1.17, "neighbours_A": {"Mo": [2.7, 2.7, 2.7, 2.71, 2.73, 2.73, 2.74, 2.77, 3.13, 3.14, 3.15, 3.16, 3.22]}, "next_atom_beyond_those_A": 3.8, "Voronoi_volume_A3": 15.8}, "nearest_atom_to_that_site_now_A": 2.42, "Mg_to_that_A": 2.42, "over_the_lowest_form_eV": {"r²SCAN": 0.0}}, {"form": "B", "Mg": {"height_A": 1.17, "neighbours_A": {"Mo": [2.73, 2.74, 2.78, 2.8, 2.82, 2.84, 2.94, 2.95, 3.01, 3.05, 3.23, 3.3]}, "next_atom_beyond_those_A": 3.72, "Voronoi_volume_A3": 18.4, "from_the_nearest_Mo_site_A": 0.29, "Bader_charge_e": 1.54}, "emptiest_Mo_site_before_it_was_emptied": {"height_A": 1.19, "neighbours_A": {"Mo": [2.7, 2.71, 2.71, 2.71, 2.73, 2.73, 2.74, 2.77, 3.13, 3.14, 3.15, 3.16, 3.22]}, "next_atom_beyond_those_A": 3.79, "Voronoi_volume_A3": 15.8}, "nearest_atom_to_that_site_now_A": 2.43, "Mg_to_that_A": 2.43, "over_the_lowest_form_eV": {"r²SCAN": 0.01}}, {"form": "C", "Mg": {"height_A": 1.17, "neighbours_A": {"Mo": [2.69, 2.71, 2.72, 2.87, 2.92, 2.93, 2.94, 2.96, 2.98, 3.09, 3.33, 3.34, 3.45]}, "next_atom_beyond_those_A": 4.09, "Voronoi_volume_A3": 18.6, "from_the_nearest_Mo_site_A": 0.36, "Bader_charge_e": 1.54}, "emptiest_Mo_site_before_it_was_emptied": {"height_A": 1.19, "neighbours_A": {"Mo": [2.7, 2.7, 2.71, 2.71, 2.73, 2.73, 2.75, 2.8, 3.12, 3.14, 3.14, 3.15, 3.16]}, "next_atom_beyond_those_A": 3.8, "Voronoi_volume_A3": 15.8}, "nearest_atom_to_that_site_now_A": 2.37, "Mg_to_that_A": 2.37, "over_the_lowest_form_eV": {"r²SCAN": 0.05}}, {"form": "D", "Mg": {"height_A": 1.15, "neighbours_A": {"Mo": [2.72, 2.73, 2.79, 2.8, 2.81, 2.84, 2.94, 2.97, 3.01, 3.06, 3.26, 3.3]}, "next_atom_beyond_those_A": 3.79, "Voronoi_volume_A3": 18.4, "from_the_nearest_Mo_site_A": 0.32, "Bader_charge_e": 1.54}, "emptiest_Mo_site_before_it_was_emptied": {"height_A": 1.18, "neighbours_A": {"Mo": [2.7, 2.7, 2.7, 2.71, 2.73, 2.73, 2.75, 2.8, 3.12, 3.14, 3.14, 3.15, 3.16]}, "next_atom_beyond_those_A": 3.79, "Voronoi_volume_A3": 15.8}, "nearest_atom_to_that_site_now_A": 2.4, "Mg_to_that_A": 2.4, "over_the_lowest_form_eV": {"r²SCAN": 0.06}}, {"form": "E", "Mg": {"height_A": 1.17, "neighbours_A": {"Mo": [2.69, 2.71, 2.71, 2.87, 2.91, 2.91, 2.93, 2.98, 2.99, 3.11, 3.34, 3.34, 3.5]}, "next_atom_beyond_those_A": 4.06, "Voronoi_volume_A3": 18.6, "from_the_nearest_Mo_site_A": 0.38, "Bader_charge_e": 1.54}, "emptiest_Mo_site_before_it_was_emptied": {"height_A": 1.19, "neighbours_A": {"Mo": [2.7, 2.71, 2.71, 2.71, 2.73, 2.73, 2.74, 2.77, 3.13, 3.14, 3.15, 3.16, 3.22]}, "next_atom_beyond_those_A": 3.79, "Voronoi_volume_A3": 15.8}, "nearest_atom_to_that_site_now_A": 2.34, "Mg_to_that_A": 2.34, "over_the_lowest_form_eV": {"r²SCAN": 0.06}}, {"form": "F", "Mg": {"height_A": 1.18, "neighbours_A": {"Mo": [2.71, 2.73, 2.78, 2.79, 2.8, 2.81, 2.99, 3.0, 3.0, 3.23, 3.26, 3.29]}, "next_atom_beyond_those_A": 3.56, "Voronoi_volume_A3": 18.5, "from_the_nearest_Mo_site_A": 0.24, "Bader_charge_e": 1.54}, "emptiest_Mo_site_before_it_was_emptied": {"height_A": 1.19, "neighbours_A": {"Mo": [2.7, 2.7, 2.71, 2.71, 2.73, 2.73, 2.75, 2.8, 3.12, 3.14, 3.14, 3.15, 3.16]}, "next_atom_beyond_those_A": 3.8, "Voronoi_volume_A3": 15.8}, "nearest_atom_to_that_site_now_A": 2.49, "Mg_to_that_A": 2.49, "over_the_lowest_form_eV": {"r²SCAN": 0.17}}, {"form": "G", "Mg": {"height_A": 0.84, "neighbours_A": {"Mo": [2.75, 2.77, 2.78, 2.84, 2.87, 2.89, 3.02, 3.03, 3.06, 3.28, 3.3, 3.33]}, "next_atom_beyond_those_A": 3.49, "Voronoi_volume_A3": 19.4, "from_the_nearest_Mo_site_A": 0.4, "Bader_charge_e": 1.55}, "emptiest_Mo_site_before_it_was_emptied": {"height_A": 1.19, "neighbours_A": {"Mo": [2.7, 2.7, 2.71, 2.71, 2.73, 2.73, 2.75, 2.8, 3.12, 3.14, 3.14, 3.15, 3.16]}, "next_atom_beyond_those_A": 3.8, "Voronoi_volume_A3": 15.8}, "nearest_atom_to_that_site_now_A": 2.31, "Mg_to_that_A": 2.31, "over_the_lowest_form_eV": {"r²SCAN": 0.17}}, {"form": "H", "Mg": {"height_A": 1.16, "neighbours_A": {"Mo": [2.72, 2.73, 2.73, 2.77, 2.77, 2.79, 2.82, 2.85, 3.05, 3.1, 3.11, 3.13, 3.13]}, "next_atom_beyond_those_A": 3.87, "Voronoi_volume_A3": 16.2, "from_the_nearest_Mo_site_A": 0.1, "Bader_charge_e": 1.55}, "emptiest_Mo_site_before_it_was_emptied": {"height_A": 1.19, "neighbours_A": {"Mo": [2.7, 2.7, 2.71, 2.71, 2.73, 2.73, 2.75, 2.8, 3.12, 3.14, 3.14, 3.15, 3.16]}, "next_atom_beyond_those_A": 3.8, "Voronoi_volume_A3": 15.8}, "nearest_atom_to_that_site_now_A": 2.54, "Mg_to_that_A": 3.8, "over_the_lowest_form_eV": {"r²SCAN": 0.51}}, {"form": "I", "Mg": {"height_A": 1.19, "neighbours_A": {"Mo": [2.71, 2.72, 2.73, 2.75, 2.78, 2.79, 2.85, 2.88, 3.02, 3.03, 3.06, 3.14]}, "next_atom_beyond_those_A": 3.65, "Voronoi_volume_A3": 16.5, "from_the_nearest_Mo_site_A": 0.13, "Bader_charge_e": 1.53}, "emptiest_Mo_site_before_it_was_emptied": {"height_A": 1.19, "neighbours_A": {"Mo": [2.7, 2.71, 2.71, 2.71, 2.73, 2.73, 2.74, 2.77, 3.13, 3.14, 3.15, 3.16, 3.22]}, "next_atom_beyond_those_A": 3.79, "Voronoi_volume_A3": 15.8}, "nearest_atom_to_that_site_now_A": 2.54, "Mg_to_that_A": 3.23, "over_the_lowest_form_eV": {"r²SCAN": 0.55}}], "main_hops": [{"hop": 1, "between_forms": ["F", "C"], "atoms_that_move_A": [["Mg", 2.13]], "Mg_at_the_top": {"height_A": 1.13, "neighbours_A": {"Mo": [2.71, 2.71, 2.71, 2.75, 2.76, 2.85, 2.94, 3.22, 3.24]}, "next_atom_beyond_those_A": 3.52, "Voronoi_volume_A3": 19.7, "Bader_charge_e": 1.53}, "top_over_its_two_ends_eV": {"r²SCAN": [0.21, 0.32]}, "top_over_the_lowest_form_eV": {"r²SCAN": 0.37}}, {"hop": 2, "between_forms": ["A", "D"], "atoms_that_move_A": [["Mg", 2.13]], "Mg_at_the_top": {"height_A": 1.12, "neighbours_A": {"Mo": [2.71, 2.71, 2.72, 2.72, 2.73, 2.75]}, "next_atom_beyond_those_A": 3.3, "Voronoi_volume_A3": 19.6, "Bader_charge_e": 1.53}, "top_over_its_two_ends_eV": {"r²SCAN": [0.43, 0.37]}, "top_over_the_lowest_form_eV": {"r²SCAN": 0.43}}, {"hop": 3, "between_forms": ["E", "one that isn't listed"], "atoms_that_move_A": [["Mo", 2.42]], "Mo_at_the_top": {"height_A": 0.25, "neighbours_A": {"Mo": [2.61, 2.61, 2.76, 2.79, 2.79, 2.95, 3.21, 3.25], "Mg": [2.99]}, "next_atom_beyond_those_A": 3.37, "Voronoi_volume_A3": 19.6, "Bader_charge_e": 0.04}, "top_over_the_lowest_form_eV": {"r²SCAN": 1.36}}, {"hop": 4, "between_forms": ["F", "I"], "atoms_that_move_A": [["Mo", 2.62]], "Mo_at_the_top": {"height_A": 1.18, "neighbours_A": {"Mo": [2.6, 2.65, 2.65, 2.7, 2.78], "Mg": [2.8]}, "next_atom_beyond_those_A": 3.15, "Voronoi_volume_A3": 19.0, "Bader_charge_e": -0.05}, "top_over_its_two_ends_eV": {"r²SCAN": [1.19, 0.81]}, "top_over_the_lowest_form_eV": {"r²SCAN": 1.36}}, {"hop": 5, "between_forms": ["one that isn't listed", "one that isn't listed"], "atoms_that_move_A": [["Mo", 2.69]], "Mo_at_the_top": {"height_A": 1.14, "neighbours_A": {"Mo": [2.61, 2.64, 2.7, 2.72, 2.74, 2.93, 3.08, 3.17], "Mg": [2.94]}, "next_atom_beyond_those_A": 3.59, "Voronoi_volume_A3": 19.1, "Bader_charge_e": -0.05}, "top_over_the_lowest_form_eV": {"r²SCAN": 1.36}}, {"hop": 6, "between_forms": ["one that isn't listed", "H"], "atoms_that_move_A": [["Mo", 2.41]], "Mo_at_the_top": {"height_A": 0.2, "neighbours_A": {"Mo": [2.6, 2.62, 2.76, 2.78, 2.79, 2.95, 3.21], "Mg": [3.0]}, "next_atom_beyond_those_A": 3.27, "Voronoi_volume_A3": 19.6, "Bader_charge_e": 0.04}, "top_over_the_lowest_form_eV": {"r²SCAN": 1.37}}, {"hop": 7, "between_forms": ["G", "H"], "atoms_that_move_A": [["Mo", 2.68]], "Mo_at_the_top": {"height_A": 1.17, "neighbours_A": {"Mo": [2.62, 2.64, 2.7, 2.72, 2.73, 2.94, 3.11, 3.18], "Mg": [2.93]}, "next_atom_beyond_those_A": 3.58, "Voronoi_volume_A3": 19.1, "Bader_charge_e": -0.05}, "top_over_its_two_ends_eV": {"r²SCAN": [1.22, 0.88]}, "top_over_the_lowest_form_eV": {"r²SCAN": 1.39}}], "lowest_route_along_[1-12]": {"hops_in_a_repeat": 24, "repeat_A": {"[1-12]": 7.72, "[1-1-1]": 0.0}, "highest_hop": 7, "migration_barrier_eV": {"r²SCAN": 1.39, "PBEsol": 1.29, "RPBE": 1.22}}, "lowest_route_along_[1-1-1]": {"hops_in_a_repeat": 7, "repeat_A": {"[1-12]": 0.0, "[1-1-1]": 2.73}, "highest_hop": 4, "migration_barrier_eV": {"r²SCAN": 1.36, "PBEsol": 1.3, "RPBE": 1.24}}}, {"defect": "Mg as an interstitial, or on a site beside an interstitial Mo atom", "not_calculated": "The learned potential put this defect's forms, and any routes that it found, over 1 eV above another's."}], "result": {"in the perfect crystal": {"carried_in_r²SCAN_by": "Mg in place of Mo, with one Mo vacancy", "activation_energy_eV": {"r²SCAN": 4.31, "PBEsol": 4.15, "RPBE": 3.86}}, "along [1-12]": {"carried_in_r²SCAN_by": "Mg in place of Mo, with one Mo vacancy", "activation_energy_eV": {"r²SCAN": 3.71, "PBEsol": 3.59, "RPBE": 3.31}}, "along [1-1-1]": {"carried_in_r²SCAN_by": "Mg in place of Mo, with one Mo vacancy", "activation_energy_eV": {"r²SCAN": 3.68, "PBEsol": 3.6, "RPBE": 3.33}}, "segregation_energy_eV_negative_if_bound": {"r²SCAN": 0.04, "PBEsol": 0.07, "RPBE": 0.05}, "easiest_top_over_the_lowest_state_in_the_perfect_crystal_eV": {"r²SCAN": 3.72, "PBEsol": 3.66, "RPBE": 3.36}, "easiest_direction_less_the_perfect_crystal_eV": {"r²SCAN": -0.63, "PBEsol": -0.56, "RPBE": -0.55}, "agreement": "The methods agree on the sign. In r²SCAN, PBEsol and RPBE the activation energy is lower along the boundary. They span 0.08 eV, or 13% of the largest.", "with_the_segregation_energy_counted": {"about": "That difference plus the segregation energy is the change in the activation energy of the flux of Mg, while it's dilute and in equilibrium with the perfect crystal. A strongly bound one soon fills its sites, and then gains less.", "easiest_direction_less_the_perfect_crystal_eV": {"r²SCAN": -0.6, "PBEsol": -0.49, "RPBE": -0.5}, "agreement": "The methods agree on the sign. In r²SCAN, PBEsol and RPBE that flux has a lower activation energy along the boundary. They span 0.11 eV, or 18% of the largest."}, "log10_rates": {"about": "The common logarithm of (kT/h) exp(−E/kT), per second, with that activation energy as E. The prefactor is assumed, and entropies and correlation are left out, so it may be off by a few powers of ten.", "at_100_C": {"easiest direction": {"r²SCAN": -36.8, "PBEsol": -35.6, "RPBE": -31.8, "spread": 5.0}, "perfect crystal": {"r²SCAN": -45.3, "PBEsol": -43.2, "RPBE": -39.2, "spread": 6.1}}, "at_400_C": {"easiest direction": {"r²SCAN": -14.4, "PBEsol": -13.7, "RPBE": -11.6, "spread": 2.8}, "perfect crystal": {"r²SCAN": -19.1, "PBEsol": -17.9, "RPBE": -15.8, "spread": 3.3}}}}, "structures": {"of": "Mg in place of Mo, with one Mo vacancy, at the boundary, relaxed in r²SCAN", "cell_A": [[7.7178, 5.4573, 0.0], [-7.7178, 5.4573, 0.0], [-1.2939, -1.0299, 29.1011]], "boundary_at_z_A": 14.55, "symbols": "Mo Mo Mo Mo Mo Mo Mo Mo Mo Mo Mo Mo Mo Mo Mo Mo Mo Mo Mo Mo Mo Mo Mo Mo Mo Mo Mo Mo Mo Mo Mo Mo Mo Mo Mo Mo Mo Mo Mo Mo Mo Mo Mo Mo Mo Mo Mo Mo Mo Mo Mo Mo Mo Mo Mo Mo Mo Mo Mo Mo Mo Mo Mo Mo Mo Mo Mo Mo Mo Mo Mo Mo Mo Mo Mo Mo Mo Mo Mo Mo Mo Mo Mo Mo Mo Mo Mo Mo Mo Mo Mo Mo Mo Mo Mo Mo Mo Mo Mo Mo Mo Mo Mo Mo Mo Mo Mo Mo Mo Mo Mo Mo Mo Mo Mo Mo Mo Mo Mo Mo Mo Mo Mo Mo Mo Mo Mo Mo Mo Mo Mo Mo Mo Mo Mo Mo Mo Mo Mo Mo Mo Mo Mo Mo Mo Mo Mo Mo Mo Mo Mo Mo Mo Mo Mg", "lowest_form_A": [[3.86, 1.38, 0.01], [6.44, 2.28, 0.08], [1.28, 0.44, 0.08], [3.84, 1.32, 26.81], [1.29, -0.52, 26.82], [6.42, 0.38, 26.88], [3.86, 4.11, 0.01], [6.44, 5.01, 0.08], [1.28, 3.16, 0.08], [3.84, 4.05, 26.81], [1.29, 2.2, 26.82], [6.42, 3.11, 26.88], [3.86, 6.83, 0.01], [6.44, 7.74, 0.08], [1.28, 5.89, 0.08], [3.84, 6.77, 26.81], [1.29, 4.93, 26.82], [6.42, 5.84, 26.88], [3.86, 9.56, 0.01], [6.44, 10.47, 0.08], [1.28, 8.62, 0.08], [3.84, 9.5, 26.81], [1.29, 7.66, 26.82], [6.42, 8.56, 26.88], [5.14, 0.46, 2.28], [2.57, 2.28, 2.28], [0.0, 1.37, 2.29], [3.86, 1.38, 4.5], [1.29, 0.46, 4.5], [6.43, 2.29, 4.51], [5.14, 0.48, 6.75], [-0.0, 1.39, 6.74], [2.58, 2.3, 6.73], [1.29, 0.49, 8.97], [6.43, 2.31, 8.98], [3.86, 1.4, 8.98], [-0.01, 1.4, 11.18], [2.57, 2.31, 11.21], [5.14, 0.5, 11.19], [1.28, 0.5, 13.41], [3.88, 1.35, 13.44], [-0.01, 1.27, 15.7], [5.13, -0.57, 15.71], [2.58, 0.33, 15.76], [6.42, 0.36, 17.93], [1.27, -0.55, 17.94], [3.85, 1.26, 17.94], [-0.02, 1.27, 20.16], [2.56, 0.36, 20.16], [5.14, -0.54, 20.15], [1.27, -0.54, 22.39], [3.85, 1.29, 22.39], [6.42, 0.37, 22.39], [2.56, 0.38, 24.6], [-0.01, 1.29, 24.61], [5.14, -0.53, 24.61], [5.14, 3.19, 2.28], [2.57, 5.01, 2.28], [0.0, 4.1, 2.29], [3.86, 4.11, 4.5], [1.29, 3.2, 4.51], [6.43, 5.02, 4.51], [5.14, 3.21, 6.74], [-0.0, 4.12, 6.74], [2.57, 5.03, 6.75], [1.29, 3.21, 8.97], [6.42, 5.04, 8.97], [3.85, 4.12, 8.99], [0.04, 4.12, 11.13], [2.55, 5.06, 11.22], [5.13, 3.24, 11.2], [6.42, 2.46, 13.37], [1.26, 3.24, 13.38], [3.83, 4.12, 13.43], [-0.02, 3.96, 15.74], [5.12, 2.17, 15.74], [2.57, 3.06, 15.74], [6.42, 3.08, 17.93], [1.27, 2.18, 17.95], [3.83, 4.0, 17.92], [-0.02, 4.01, 20.15], [2.56, 3.09, 20.15], [5.13, 2.19, 20.15], [1.27, 2.19, 22.39], [3.85, 4.02, 22.39], [6.42, 3.1, 22.39], [2.56, 3.11, 24.6], [-0.01, 4.02, 24.61], [5.14, 2.2, 24.61], [5.14, 5.92, 2.28], [2.57, 7.74, 2.28], [-0.0, 6.83, 2.29], [3.86, 6.84, 4.5], [1.29, 5.92, 4.51], [6.43, 7.75, 4.51], [5.14, 5.93, 6.74], [-0.0, 6.85, 6.74], [2.58, 7.76, 6.74], [1.29, 5.95, 8.96], [6.43, 7.76, 8.97], [3.86, 6.86, 8.98], [-0.01, 6.86, 11.2], [2.54, 7.75, 11.22], [5.13, 5.95, 11.19], [6.43, 5.11, 13.4], [3.83, 6.8, 13.47], [-0.01, 6.77, 15.66], [5.1, 4.9, 15.74], [2.5, 5.79, 15.62], [6.41, 5.81, 17.93], [1.27, 4.91, 17.91], [3.83, 6.72, 17.92], [-0.02, 6.73, 20.14], [2.55, 5.82, 20.14], [5.13, 4.92, 20.15], [1.27, 4.92, 22.38], [3.85, 6.74, 22.39], [6.42, 5.83, 22.39], [2.56, 5.84, 24.6], [-0.01, 6.75, 24.62], [5.14, 4.93, 24.61], [5.14, 8.65, 2.28], [2.57, 10.47, 2.28], [-0.0, 9.55, 2.29], [3.86, 9.57, 4.5], [1.29, 8.65, 4.51], [6.43, 10.48, 4.51], [5.14, 8.66, 6.74], [-0.0, 9.57, 6.74], [2.58, 10.48, 6.75], [1.28, 8.67, 8.97], [6.42, 10.49, 8.96], [3.85, 9.57, 8.98], [0.01, 9.6, 11.19], [2.57, 10.5, 11.2], [5.15, 8.7, 11.23], [6.45, 7.82, 13.37], [1.25, 8.64, 13.38], [3.83, 9.54, 13.47], [-0.01, 9.48, 15.69], [5.11, 7.61, 15.71], [2.56, 8.52, 15.74], [6.42, 8.54, 17.93], [1.26, 7.63, 17.91], [3.86, 9.44, 17.93], [-0.01, 9.46, 20.15], [2.56, 8.54, 20.16], [5.13, 7.64, 20.16], [1.27, 7.65, 22.38], [3.85, 9.47, 22.39], [6.42, 8.56, 22.4], [2.56, 8.57, 24.6], [-0.01, 9.48, 24.61], [5.14, 7.66, 24.61], [6.68, -0.26, 13.41]], "top_of_the_easiest_route_A": [[3.86, 1.38, 0.01], [6.44, 2.28, 0.08], [1.28, 0.44, 0.08], [3.84, 1.32, 26.81], [1.29, -0.52, 26.82], [6.42, 0.38, 26.88], [3.86, 4.11, 0.01], [6.44, 5.01, 0.08], [1.28, 3.16, 0.08], [3.84, 4.05, 26.81], [1.29, 2.2, 26.82], [6.42, 3.11, 26.88], [3.86, 6.83, 0.01], [6.44, 7.74, 0.08], [1.28, 5.89, 0.08], [3.84, 6.77, 26.81], [1.29, 4.93, 26.82], [6.42, 5.84, 26.88], [3.86, 9.56, 0.01], [6.44, 10.47, 0.08], [1.28, 8.62, 0.08], [3.84, 9.5, 26.81], [1.29, 7.66, 26.82], [6.42, 8.56, 26.88], [5.14, 0.46, 2.28], [2.58, 2.28, 2.28], [0.0, 1.36, 2.29], [3.86, 1.37, 4.5], [1.29, 0.46, 4.51], [6.43, 2.28, 4.51], [5.14, 0.46, 6.74], [0.0, 1.37, 6.74], [2.58, 2.28, 6.74], [1.29, 0.46, 8.98], [6.43, 2.28, 8.98], [3.86, 1.38, 8.98], [0.02, 1.4, 11.21], [2.58, 2.31, 11.21], [5.15, 0.46, 11.21], [6.48, -0.44, 13.38], [1.26, 0.46, 13.35], [3.91, 1.33, 13.41], [-0.06, 1.37, 15.67], [5.14, -0.5, 15.73], [6.38, 0.4, 17.9], [1.25, -0.55, 17.96], [3.84, 1.28, 18.01], [-0.01, 1.3, 20.14], [2.56, 0.37, 20.16], [5.14, -0.54, 20.17], [1.27, -0.53, 22.38], [3.85, 1.3, 22.39], [6.42, 0.38, 22.39], [2.56, 0.39, 24.6], [-0.01, 1.3, 24.62], [5.14, -0.53, 24.61], [5.14, 3.18, 2.28], [2.58, 5.01, 2.28], [0.0, 4.09, 2.29], [3.86, 4.1, 4.5], [1.29, 3.19, 4.51], [6.43, 5.01, 4.51], [5.14, 3.19, 6.74], [0.0, 4.1, 6.74], [2.58, 5.01, 6.74], [1.29, 3.19, 8.98], [6.44, 5.02, 8.98], [3.86, 4.1, 8.98], [0.02, 4.11, 11.22], [2.57, 5.02, 11.22], [5.14, 3.19, 11.2], [6.38, 2.29, 13.51], [1.36, 3.18, 13.54], [3.84, 4.12, 13.43], [-0.02, 4.06, 15.67], [4.16, 2.6, 15.73], [6.4, 3.1, 17.9], [1.32, 2.2, 17.86], [3.86, 4.04, 17.99], [-0.02, 4.02, 20.13], [2.55, 3.11, 20.16], [5.14, 2.2, 20.17], [1.27, 2.2, 22.38], [3.85, 4.02, 22.38], [6.42, 3.11, 22.4], [2.56, 3.12, 24.6], [-0.01, 4.03, 24.61], [5.14, 2.2, 24.61], [5.14, 5.91, 2.28], [2.57, 7.74, 2.28], [0.0, 6.82, 2.29], [3.86, 6.83, 4.5], [1.29, 5.92, 4.51], [6.43, 7.74, 4.51], [5.14, 5.92, 6.74], [0.0, 6.83, 6.74], [2.58, 7.74, 6.74], [1.29, 5.92, 8.98], [6.43, 7.75, 8.97], [3.86, 6.83, 8.98], [-0.0, 6.84, 11.2], [2.57, 7.75, 11.2], [5.14, 5.92, 11.19], [6.45, 5.04, 13.36], [1.28, 5.95, 13.45], [3.87, 6.83, 13.45], [-0.08, 6.8, 15.67], [5.18, 4.99, 15.72], [2.61, 5.66, 15.76], [6.43, 5.85, 17.95], [1.27, 4.92, 17.92], [3.85, 6.74, 17.94], [-0.02, 6.75, 20.14], [2.56, 5.84, 20.16], [5.15, 4.93, 20.16], [1.27, 4.93, 22.39], [3.85, 6.75, 22.39], [6.42, 5.84, 22.39], [2.56, 5.85, 24.6], [-0.01, 6.76, 24.62], [5.14, 4.93, 24.62], [5.14, 8.64, 2.28], [2.58, 10.46, 2.28], [0.0, 9.55, 2.29], [3.86, 9.56, 4.5], [1.29, 8.64, 4.51], [6.43, 10.47, 4.51], [5.15, 8.65, 6.74], [0.0, 9.56, 6.74], [2.58, 10.47, 6.74], [1.29, 8.65, 8.97], [6.43, 10.47, 8.97], [3.86, 9.56, 8.98], [-0.02, 9.55, 11.2], [2.57, 10.47, 11.19], [5.15, 8.65, 11.2], [6.45, 7.77, 13.39], [1.25, 8.65, 13.38], [3.86, 9.54, 13.48], [-0.01, 9.48, 15.7], [5.12, 7.68, 15.75], [2.54, 8.41, 15.73], [6.43, 8.57, 17.95], [1.26, 7.63, 17.93], [3.82, 9.48, 17.91], [-0.02, 9.47, 20.14], [2.56, 8.55, 20.15], [5.13, 7.67, 20.15], [1.27, 7.66, 22.38], [3.85, 9.48, 22.39], [6.42, 8.57, 22.39], [2.56, 8.57, 24.6], [-0.01, 9.48, 24.61], [5.14, 7.66, 24.61], [2.52, 0.32, 15.72]]}, "notes_on_the_results": {"doubts": ["For Mg in place of Mo, with one Mo vacancy, at the boundary: in this narrow cell it can travel through its periodic image, by a closed row of displaced atoms or by leaving a part of itself behind, which is no lone defect's route. Such forms, and the hops whose proposed paths do so, were set aside. "]}, "run_times": ["search for forms and paths on the learned potential PET-MAD, 33 runs (127 to 156 atoms): 1 to 3,639 s each on 8 vCPUs (AMD EPYC, AMD EPYC 9755, Intel Xeon).", "search for forms and paths on the learned potential PET-MAD, 3 runs (155 to 157 atoms): 2,413 to 10,514 s each on 16 vCPUs (AMD EPYC 9755).", "force constants on the learned potential PET-MAD, from which DFT's optimiser starts, 30 runs (155 to 156 atoms): 45 to 288 s each on 8 vCPUs (AMD EPYC 9755).", "r²SCAN relaxations of forms, paths and saddles in the DFT code, 39 runs (155 to 156 atoms): 11 to 260 s each on one H100.", "r²SCAN single point, with a search for lower electronic states, in the DFT code, 24 runs (127 to 156 atoms): 32 to 75 s each on one H100.", "PBEsol stresses of the perfect crystal, for its lattice, in the DFT code (1 atoms): 5 s on 16 vCPUs (AMD EPYC).", "PBEsol single point, with a search for lower electronic states, in the DFT code, 11 runs (127 to 156 atoms): 23 to 37 s each on one H100.", "RPBE stresses of the perfect crystal, for its lattice, in the DFT code (1 atoms): 4 s on 16 vCPUs (AMD EPYC).", "RPBE single point, with a search for lower electronic states, in the DFT code, 10 runs (127 to 156 atoms): 19 to 29 s each on one H100.", "r²SCAN single point, with a search for lower electronic states, in the DFT code (156 atoms): 59 s on one H200.", "RPBE single point, with a search for lower electronic states, in the DFT code (156 atoms): 25 s on one H200.", "r²SCAN relaxations of forms, paths and saddles in the DFT code, 5 runs (127 to 128 atoms): 361 to 1,379 s each on 8 vCPUs (AMD EPYC 9755).", "r²SCAN single point, with a search for lower electronic states, in the DFT code (128 atoms): 265 s on 16 vCPUs (AMD EPYC).", "PBEsol single point, with a search for lower electronic states, in the DFT code (128 atoms): 143 s on 16 vCPUs (AMD EPYC).", "RPBE single point, with a search for lower electronic states, in the DFT code (128 atoms): 108 s on 16 vCPUs (AMD EPYC)."]}